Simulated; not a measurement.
{"formula": "AgPdGaF6", "space_group": "P4_2nm", "property": "Bader charges", "method": {"name": "r²SCAN, with Bader's analysis of the density", "program": "our DFT code", "known_error": "In our tests on over 100 crystals, our DFT code's and VASP's mean charges of an element differed by 0.01 e in the median, and by about 0.3 e at most, in perchlorates, where our DFT code's match a calculation with all the electrons."}, "notes": ["A Bader charge is not an oxidation state: in a salt it's usually smaller, and in an alloy it also counts how the atoms share the space.", "Our own script averages the atoms' charges, and gives any maximum of the density on a bond between two like atoms of a non-metal or metalloid to those atoms.", "The remaining notes are on the crystal's structure and ground state.", "r²SCAN can choose the wrong magnetic order, or give one to a crystal that really has none."], "caution": "The crystal's structure or ground state is in some doubt; see the notes after the results.", "values": {"mean_charges_e": {"Ag": 0.83, "Pd": 1.35, "Ga": 2.2, "F": -0.73}, "mean_basin_volumes_Å3": {"Ag": 18.6, "Pd": 15.6, "Ga": 6.6, "F": 13.8}}, "structure": {"cell": {"a": 5.027, "c": 9.797}, "sites": [["Ag", "2a", 0, 0, 0], ["Pd", "2a", 0, 0, 0.3255], ["Ga", "2a", 0, 0, 0.6639], ["F", "4c", 0.1726, 0.1726, 0.5134], ["F", "4c", 0.1943, 0.1943, 0.798], ["F", "4c", 0.2345, 0.2345, 0.1752]], "relaxed_in": "r²SCAN", "starting_structure": "a calculated one from the Alexandria database"}, "ground_state": {"method": "r²SCAN", "program": "our DFT code", "energy_above_hull_meV_per_atom": 54, "magnetic_order": "antiferromagnetic"}, "notes_on_the_results": {"notes": ["The remaining notes are on the crystal's structure and ground state.", "Without a U, the gap in r²SCAN of a compound with moments on an open d shell can be several times too narrow."]}, "run_times": {"this_property": ["Our DFT code, r²SCAN single point with Bader charges (36 atoms, 96 k-points, spin-polarised): 2.2 min on 16 vCPUs (AMD EPYC)."]}}